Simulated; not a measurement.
{"formula": "SnWF5", "space_group": "C2/c", "property": "effective masses", "method": {"name": "r²SCAN+U without spin–orbit coupling or phonons, as the bare bands' conductivity masses, averaged over each edge's carriers at 300 K", "program": "The DFT code and BoltzTraP2 26.3.1"}, "notes": ["A carrier's mass is the harmonic mean over directions.", "The distance to the next band is the least at one k-point, among the states within 0.1 eV of the edge.", "Spin–orbit coupling on its heavy atoms can change the masses markedly.", "The moments are held in their order, which a real crystal may have lost at 300 K. Another order, even of nearly the same energy, can halve or double a heavy mass.", "These masses can depend strongly on the U, and with the same U two codes differed by a quarter in one of our tests. Real carriers in such a crystal may hop as small polarons, which are left out.", "The remaining notes are on the crystal's structure and ground state.", "The gap in r²SCAN+U may be too narrow, but a U on Mo or W can also open a gap in a crystal that is really a metal.", "The magnetic orders were compared without spin–orbit coupling, which is strong on W, and can change which is lowest.", "r²SCAN+U can choose the wrong magnetic order, or give one to a crystal that really has none."], "caution": "Some of these results are doubtful; see the notes after them.", "structure": {"cell": {"a": 7.328, "b": 7.506, "c": 7.778, "beta": 97.89}, "sites": [["Sn", "4e", 0, 0.4608, 0.25], ["W", "4a", 0, 0, 0], ["F", "4e", 0, 0.8979, 0.25], ["F", "8f", 0.1036, 0.2346, 0.1218], ["F", "8f", 0.2745, 0.0698, 0.5091]], "relaxed_in": "r²SCAN+U (U = 3 eV on W)", "starting_structure": "a calculated one from the Alexandria database"}, "values": {"electron_mass_mₑ": 0.7, "electron_masses_by_direction_mₑ": {"at 18° from a": 0.65, "at 18° from the normal to the ab plane": 0.66, "along b": 0.79}, "electron_density_of_states_mass_mₑ": 1.1, "effective_density_of_conduction_states_at_300_K_per_cm3": 3e+19, "distance_to_the_next_conduction_band_of_its_spin_eV": 0.0, "hole_mass_mₑ": 6.9, "hole_masses_by_direction_mₑ": {"at 5° from the normal to the bc plane": 4.1, "along b": 10, "at 5° from c": 11}, "hole_density_of_states_mass_mₑ": 5.7, "effective_density_of_valence_states_at_300_K_per_cm3": 3.5e+20, "distance_to_the_next_valence_band_of_its_spin_eV": 0.0}, "ground_state": {"method": "r²SCAN+U", "program": "dft", "energy_above_hull_meV_per_atom": 25, "magnetic_order": "antiferromagnetic"}, "notes_on_the_results": {"notes": ["Two bands of one spin meet at the conduction bottom.", "The magnetic cell is twice as large as the crystal's primitive cell. That folds the bands, so the next band can be the same one, brought from another wavevector.", "The remaining notes are on the crystal's structure and ground state.", "The crystal's relaxation moved far from the starting structure.", "The lowest calculated mixture of competing phases rests on the fitted energy of W, with which that metal's compounds are usually off by 0.1 eV for each of its atoms, and seldom by over 0.3. Alloys and other metal-rich compounds of W are left out in r²SCAN+U, and one of them might lower the mixture."], "on_the_method": {"known_error": "We have no test on magnets or on bands as narrow as its holes', whose masses depend strongly on the functional and the U, and whose real carriers often hop as small polarons."}}, "run_times": {"this_property": ["r²SCAN+U single point with band energies, 6 runs (28 atoms, 90 k-points, spin-polarised): from 27 s (bands at 50 k-points) to 97 s (bands at 320 k-points) on 16 vCPUs (AMD EPYC), summing to 6.5 min.", "BoltzTraP2, band interpolation and Boltzmann transport (28 atoms, 16 bands, 579 irreducible k-points): 19 s on 4 vCPUs (Intel Xeon).", "Together these used 1.7 vCPU-hours."]}}